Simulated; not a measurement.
{"property": "hyperfine couplings of a paramagnetic defect, as ESR and ENDOR would see them", "host": "zinc-blende InP", "formula": "InP", "defect": "In on a site of P", "symbol": "In_P", "charge": 2, "spin_S": "1", "method": "Every coupling is calculated by DFT, and not measured, in the plane-wave PAW program VASP 6.6.1 (a patched build), with the tensors as in Szász, Hornos, Marsman and Gali (Phys. Rev. B 88, 075202). Each is under its method's name: the screened hybrid HSE06; DD-PBE0, an unscreened hybrid with a share of 1/ε∞ = 0.103 of exact exchange (with ε∞ from r²SCAN in our DFT code); the meta-GGA r²SCAN; or the GGA PBEsol. With less exact exchange a trapped carrier tends to spread further. The cell has 216 sites, on r²SCAN's lattice from our DFT code, with one mean-value k-point, a cutoff of 280 eV and the PAW files In and P_GW. The starting structure and the spin came from an earlier search over sites, shapes and spins, in r²SCAN and HSE06 in our DFT code. HSE06 relaxed it at that spin, aiming at forces under 0.05 eV/Å. Each method was then made self-consistent at that one structure and spin, from HSE06's orbitals. To show the one k-point's error, which is probably smaller in the hybrids, PBEsol was also run on a 2×2×2 Monkhorst–Pack mesh. It leaves out the frozen core's polarisation at In and P. No quadrupole coupling is given for In, as the field gradient there depends too much on the PAW file or on spin–orbit coupling. No zero-field splitting is given, since this method can't give one for spins on heavier atoms or on separate anions. The calculation is scalar-relativistic, with no spin–orbit coupling, and so has no g shift and no orbital term. It has no vibrations either. Nuclear spins, moments and abundances are from EasySpin's table, after Stone (IAEA INDC(NDS)-0658 and 0650).", "lab_check": "For nuclei other than transition-metal guests' own, the method passed its check against 73 measured couplings of 45 centres: HSE06's median error in a coupling's size was 7%, with 65 within 30%. DD-PBE0's was 7%, r²SCAN's 10% and PBEsol's 19%. HSE06's median error in 16 measured quadrupole couplings' sizes was 8%, and 58 of 71 centres had the point group of their source's model. Signs weren't checked, and many of the measured values were read from abstracts or from others' tables. Another 8 measured centres have no finished calculation.", "known_error": "In tests in HSE06 on a few centres, the largest coupling of the atom with the most spin changed by up to 7% in a cell twice as large (5 centres, in SiC, AlN, Si₃N₄ and HfO₂), by up to 3% with a higher cutoff and finer grids (9 centres), and by under 1% when relaxed further (10). In the first two of those tests, weaker couplings changed by up to 11% and 6%. All of those were at the Γ point. For five more centres in smaller cells of InGaZnO₄, In₂O₃ and ZnO, three of them at a mean-value point, the higher cutoff and finer grids changed none by over 4%. In narrower gaps the spin reaches further, and the errors are larger: for Se⁺ in Si, in PBEsol, 512 sites on a mesh changed the nearest Si's coupling by about 20%, and a weaker one by over a factor of two. Each PAW file was tested on a few small radicals or free ions, against all-electron X2C in PySCF in the same functional, with the coupling's operator by our own code. Each isotope below has VASP's error in a for the worst test with s-like spin, and for the worst with pure p or d spin, whose a comes from polarisation alone, where there was such a test. Those errors are percentages of the all-electron HSE06 value, and a positive one lies on the side away from zero. With p or d spin, much of r²SCAN's and PBEsol's difference from HSE06 in a is this error in the core's treatment, so b and the atoms' spins compare the functionals more fairly. The field gradients weren't tested in that way. Quadrupole couplings of B, Zn, Ga, Ge and In may be somewhat off. Searching 47 defects again, with three times the random moves, found a state that was over 0.1 eV lower at 5 of their 154 stable charges (3%), all in oxides.", "definitions": "Couplings are for H = S·A·I, with the state's whole spin S, and include the sign of the isotope's magnetic moment. The isotropic part a is the contact term. The axial part b is half of the dipolar principal value of largest size, so an axial tensor has a + 2b along its axis and a − b across it. At g = 2, 28.0 MHz splits a line by 1 mT. Vzz is the electric field gradient's principal value of largest size, and η is |Vxx − Vyy|/|Vzz|. In the methods other than HSE06, b and Vzz are from the principal values whose axes lie nearest to HSE06's. An atom's spin is the net spin, in electrons, of all the space that is nearer to it than to any other atom, so a vacancy's is shared among its neighbours. The parts by angular momentum are those within its PAW sphere, which misses much of a diffuse orbital and can take in some of a neighbour's. Places are in Å from the defect's middle. They and the axes are in the Cartesian frame of the primitive cell below. A small v is a vacancy.", "notes": ["Another state, with S = 0, was relaxed too, and in HSE06 lies 0.06 eV above this one, which is too close to tell which is the ground state."], "structure_in_HSE06": {"in_words": "One In lies on a 4-fold site of P, with 4 In at 2.85 to 3.34 Å.", "atoms_as_element_x_y_z_spin": ["In 0.00 0.00 0.00 0.65", "In -1.50 1.90 1.50 0.18", "In -1.49 -1.50 -1.91 0.18", "In 1.89 -1.51 1.51 0.18", "In 1.92 1.93 -1.94 0.01"]}, "spin_on_all_atoms_by_element": {"HSE06": {"In": 1.33, "P": 0.67}, "DD-PBE0": {"In": 1.28, "P": 0.71}, "r²SCAN": {"In": 1.27, "P": 0.73}, "PBEsol": {"In": 1.23, "P": 0.77}, "PBEsol on the mesh": {"In": 1.22, "P": 0.79}}, "isotopes": {"¹¹⁵In": {"I": "9/2", "γ/2π_MHz/T": 9.386, "Q_barn": 0.77, "natural_abundance_percent": 95.71, "tests_on_radicals": {"with s-like spin": {"all_electron_a_in_HSE06_MHz": 3007, "VASP's_error_percent": {"HSE06": -1, "r²SCAN": 1, "PBEsol": 4}}, "with pure p spin": {"all_electron_a_in_HSE06_MHz": -489, "VASP's_error_percent": {"HSE06": 8, "r²SCAN": 53, "PBEsol": 2}}, "VASP's_error_in_b_in_HSE06_percent": 2}}, "³¹P": {"I": "1/2", "γ/2π_MHz/T": 17.251, "natural_abundance_percent": 100.0, "tests_on_radicals": {"with s-like spin": {"all_electron_a_in_HSE06_MHz": 1159, "VASP's_error_percent": {"HSE06": 2, "r²SCAN": -4, "PBEsol": 3}}, "with pure p spin": {"all_electron_a_in_HSE06_MHz": 131, "VASP's_error_percent": {"HSE06": 14, "r²SCAN": -21, "PBEsol": 31}}, "VASP's_error_in_b_in_HSE06_percent": -1}}}, "about_the_shells": "No symmetry was imposed on the runs. The approximate point group has those of the crystal's operations that keep the nearby atoms within 0.07 Å (0.2 Å in a flexible network, if its bonds match), and the main spins and their couplings within 15%, in HSE06 or on a mesh if one was run. Spins and tensors are averaged over it, since the supercell and its k-point often have less symmetry than the defect. Where they split like nuclei by more than that, the group found is too low. A shell is the nuclei of one element that lie about as far from the defect's middle and whose principal values match within about 5% of the largest, by symmetry or by chance. Its values are their mean, and its place, neighbours and axis are those of one of them. Only the defect's own atoms, those with the most spin and the most strongly coupled are given, and none that lies nearly as close to the defect's image in the next cell. The values are for one frozen structure, whose spin can be gathered on fewer atoms than ESR finds. A real centre that hops or tunnels between like distortions shows their average, and one on another of the host's sites may differ.", "approximate_point_group": "C3v", "shells": [{"nucleus": "¹¹⁵In", "count": 1, "role": "the defect's own and the one with the most spin in HSE06", "place_Å": "0.00 0.00 0.00", "neighbours": "4 In at 2.85 to 3.34 Å", "spin_on_each_atom": {"HSE06": 0.647, "DD-PBE0": 0.609, "r²SCAN": 0.617, "PBEsol": 0.557, "PBEsol on the mesh": 0.553}, "spin_in_its_sphere_in_HSE06": {"s": 0.003, "p": 0.59, "d": 0.017}, "isotropic_a_MHz": {"DD-PBE0": -233, "r²SCAN": -337, "PBEsol": -122, "PBEsol on the mesh": -121}, "axial_b_MHz": {"HSE06": -83.8, "DD-PBE0": -78.0, "r²SCAN": -82.2, "PBEsol": -69.1, "PBEsol on the mesh": -69.4}, "principal_values_in_HSE06_MHz": [-451, -200, -200], "axis_of_b_in_HSE06": "-0.58 -0.58 0.58"}, {"nucleus": "¹¹⁵In", "count": 3, "place_Å": "-1.49 -1.50 -1.91", "from_the_nearest_atom_with_the_most_spin_Å": 2.85, "neighbours": "3 P at 2.52 to 2.55 Å and 1 In at 2.85 Å", "spin_on_each_atom": {"HSE06": 0.183, "DD-PBE0": 0.174, "r²SCAN": 0.171, "PBEsol": 0.163, "PBEsol on the mesh": 0.162}, "spin_in_its_sphere_in_HSE06": {"s": 0.011, "p": 0.15, "d": 0.024}, "isotropic_a_MHz": {"HSE06": 59.6, "DD-PBE0": 71.3, "r²SCAN": 55.4, "PBEsol": 98.2, "PBEsol on the mesh": 95.3}, "axial_b_MHz": {"HSE06": 45.3, "DD-PBE0": 43.0, "r²SCAN": 44.3, "PBEsol": 39.2, "PBEsol on the mesh": 38.9}, "principal_values_in_HSE06_MHz": [150, 14.5, 14.2], "axis_of_b_in_HSE06": "0.57 0.57 0.59"}, {"nucleus": "³¹P", "count": 6, "place_Å": "0.18 -2.87 -3.19", "from_the_nearest_atom_with_the_most_spin_Å": 4.3, "neighbours": "4 In at 2.52 to 2.57 Å", "spin_on_each_atom": {"HSE06": 0.06, "DD-PBE0": 0.061, "r²SCAN": 0.064, "PBEsol": 0.062, "PBEsol on the mesh": 0.063}, "spin_in_its_sphere_in_HSE06": {"s": 0.003, "p": 0.032, "d": 0.001}, "isotropic_a_MHz": {"HSE06": 22.6, "DD-PBE0": 21.6, "r²SCAN": 29.9, "PBEsol": 23.7, "PBEsol on the mesh": 22.8}, "axial_b_MHz": {"HSE06": 10.6, "DD-PBE0": 10.7, "r²SCAN": 11.1, "PBEsol": 10.4, "PBEsol on the mesh": 10.7}, "principal_values_in_HSE06_MHz": [43.8, 12.3, 11.6], "axis_of_b_in_HSE06": "-0.14 0.69 0.71"}, {"nucleus": "³¹P", "count": 3, "place_Å": "0.15 -2.82 2.82", "from_the_nearest_atom_with_the_most_spin_Å": 3.99, "neighbours": "4 In at 2.54 to 2.59 Å", "spin_on_each_atom": {"HSE06": 0.045, "DD-PBE0": 0.046, "r²SCAN": 0.047, "PBEsol": 0.045, "PBEsol on the mesh": 0.044}, "spin_in_its_sphere_in_HSE06": {"s": 0.002, "p": 0.023, "d": 0.001}, "isotropic_a_MHz": {"HSE06": 23.1, "DD-PBE0": 22.5, "r²SCAN": 28.7, "PBEsol": 24.0, "PBEsol on the mesh": 23.6}, "axial_b_MHz": {"HSE06": 8.36, "DD-PBE0": 8.26, "r²SCAN": 8.46, "PBEsol": 7.77, "PBEsol on the mesh": 7.73}, "principal_values_in_HSE06_MHz": [39.8, 15.5, 14.0], "axis_of_b_in_HSE06": "-0.04 -0.71 0.71"}, {"nucleus": "¹¹⁵In", "count": 6, "place_Å": "4.65 -4.33 1.34", "from_the_nearest_atom_with_the_most_spin_Å": 6.49, "neighbours": "4 P at 2.54 to 2.57 Å", "spin_on_each_atom": {"HSE06": 0.012, "DD-PBE0": 0.013, "r²SCAN": 0.012, "PBEsol": 0.014, "PBEsol on the mesh": 0.013}, "spin_in_its_sphere_in_HSE06": {"s": 0.002, "p": 0.009, "d": 0.003}, "isotropic_a_MHz": {"HSE06": 18.8, "DD-PBE0": 21.6, "r²SCAN": 20.7, "PBEsol": 26.8, "PBEsol on the mesh": 23.4}, "axial_b_MHz": {"HSE06": 3.33, "DD-PBE0": 3.39, "r²SCAN": 3.5, "PBEsol": 3.38, "PBEsol on the mesh": 3.39}, "principal_values_in_HSE06_MHz": [25.4, 15.7, 15.2], "axis_of_b_in_HSE06": "0.51 -0.52 0.69"}, {"nucleus": "¹¹⁵In", "count": 3, "place_Å": "-4.30 -4.30 -1.65", "from_the_nearest_atom_with_the_most_spin_Å": 6.3, "neighbours": "4 P at 2.55 to 2.59 Å", "spin_on_each_atom": {"HSE06": 0.011, "DD-PBE0": 0.011, "r²SCAN": 0.011, "PBEsol": 0.012, "PBEsol on the mesh": 0.012}, "spin_in_its_sphere_in_HSE06": {"s": 0.002, "p": 0.009, "d": 0.003}, "isotropic_a_MHz": {"HSE06": 19.0, "DD-PBE0": 21.6, "r²SCAN": 20.6, "PBEsol": 26.5, "PBEsol on the mesh": 25.2}, "axial_b_MHz": {"HSE06": 3.05, "DD-PBE0": 3.06, "r²SCAN": 3.15, "PBEsol": 3.03, "PBEsol on the mesh": 3.04}, "principal_values_in_HSE06_MHz": [25.1, 16.2, 15.7], "axis_of_b_in_HSE06": "0.52 0.52 0.67"}, {"nucleus": "³¹P", "count": 6, "place_Å": "6.09 0.17 5.77", "from_the_nearest_atom_with_the_most_spin_Å": 8.39, "neighbours": "4 In at 2.54 to 2.55 Å", "spin_on_each_atom": {"HSE06": 0.014, "DD-PBE0": 0.015, "r²SCAN": 0.016, "PBEsol": 0.017, "PBEsol on the mesh": 0.018}, "spin_in_its_sphere_in_HSE06": {"s": 0.001, "p": 0.007}, "isotropic_a_MHz": {"HSE06": 9.39, "DD-PBE0": 9.77, "r²SCAN": 11.6, "PBEsol": 11.6, "PBEsol on the mesh": 10.4}, "axial_b_MHz": {"HSE06": 2.39, "DD-PBE0": 2.56, "r²SCAN": 2.66, "PBEsol": 2.71, "PBEsol on the mesh": 3.03}, "principal_values_in_HSE06_MHz": [14.2, 7.04, 6.95], "axis_of_b_in_HSE06": "0.66 0.36 0.66"}, {"nucleus": "³¹P", "count": 3, "place_Å": "0.15 -5.76 5.76", "from_the_nearest_atom_with_the_most_spin_Å": 8.15, "neighbours": "4 In at 2.55 to 2.56 Å", "spin_on_each_atom": {"HSE06": 0.012, "DD-PBE0": 0.013, "r²SCAN": 0.013, "PBEsol": 0.014, "PBEsol on the mesh": 0.013}, "spin_in_its_sphere_in_HSE06": {"s": 0.001, "p": 0.007}, "isotropic_a_MHz": {"HSE06": 6.98, "DD-PBE0": 7.06, "r²SCAN": 8.55, "PBEsol": 8.21, "PBEsol on the mesh": 7.8}, "axial_b_MHz": {"HSE06": 2.15, "DD-PBE0": 2.26, "r²SCAN": 2.3, "PBEsol": 2.31, "PBEsol on the mesh": 2.25}, "principal_values_in_HSE06_MHz": [11.3, 4.93, 4.73], "axis_of_b_in_HSE06": "-0.41 -0.64 0.64"}], "agreement_between_methods": {"about": "Each is against HSE06. The overlap is 1 − Σ|s − s′|/Σ(|s| + |s′|) over all atoms, and is 1 where their spins are the same. The counts and the mean are over the shells above that have a principal value of 5 MHz or more in HSE06, and the mean is of the changes' sizes, in the principal value whose axis lies nearest to that of HSE06's largest.", "DD-PBE0": {"overlap_of_the_atoms'_spins": 0.97, "shells_with_the_same_sign_of_a": "8 of 8", "same_strongest_shell": true, "mean_change_in_the_largest_principal_value_percent": 6}, "r²SCAN": {"overlap_of_the_atoms'_spins": 0.96, "shells_with_the_same_sign_of_a": "8 of 8", "same_strongest_shell": true, "mean_change_in_the_largest_principal_value_percent": 13}, "PBEsol": {"overlap_of_the_atoms'_spins": 0.93, "shells_with_the_same_sign_of_a": "8 of 8", "same_strongest_shell": true, "mean_change_in_the_largest_principal_value_percent": 20}}, "host_crystal": {"space_group": "F-43m", "primitive_cell_Å": ["2.9534 -2.9534 0.0000", "-2.9534 0.0000 -2.9533", "2.9534 2.9534 0.0000"], "supercell_matrix": [[-3, -6, -3], [-3, 0, 3], [-3, 0, -3]], "nearest_image_Å": 17.7}, "run_times": ["a rough start in PBEsol or PBEsol+U, an HSE06 relaxation, and the couplings in HSE06 and then in the three other methods, and in PBEsol on a mesh, in VASP (216 atoms): 7,812 s on 32 vCPUs (AMD EPYC).", "a rough start in PBEsol or PBEsol+U and an HSE06 relaxation of the other state, in VASP (216 atoms): 6,862 s on 32 vCPUs (AMD EPYC)."]}